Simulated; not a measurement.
{"material": "amorphous Sn₆₄Ga₂₀Si₁₆ oxide", "nominal_atomic_percent": {"Ga": 6.9, "O": 65.52, "Si": 5.52, "Sn": 22.07}, "how_its_cells_were_made": "The learned potential PET-MAD-S 1.6 cooled 6 melts of about 100 atoms (starting temperature 3200 to 3600 K) at 70 to 79 K/ps, with its pressure corrected to DFT's, to 45% of their starting temperature, and then to 300 K in a few ps. VASP, in r²SCAN+rVV10 without spin, then relaxed each glass's atoms and volume at 0 K. Springs kept the hot anions from pairing. So fast a quench leaves more disorder than a real glass has, and the composition may really crystallise or unmix.", "cell": "Number 3 of 6. One cell's values scatter about the glass's.", "atoms_in_the_cell": {"Ga": 6, "O": 65, "Si": 6, "Sn": 22}, "structure": {"method": "A learned potential's quench, last relaxed in r²SCAN+rVV10 by our DFT code.", "cubic_cell_side_angstrom": 10.786, "positions_angstrom": {"Ga": [[3.7, 9.59, 3.88], [5.89, 1.33, 9.84], [6.4, 8.74, 10.64], [8.08, 7.91, 5.37], [4.87, 4.12, 5.2], [6.85, 4.7, 10.38]], "O": [[3.19, 3.38, 2.08], [4.1, 0.46, 2.87], [3.31, 8.33, 5.41], [9.48, 2.56, 1.98], [10.46, 9.32, 9.6], [5.59, 3.57, 3.64], [1.68, 6.02, 6.06], [8.63, 10.73, 8.23], [6.97, 7.48, 6.77], [9.62, 8.74, 6.23], [0.12, 0.21, 5.82], [0.24, 0.86, 8.69], [10.5, 0.74, 0.49], [8.91, 8.46, 3.74], [10.05, 0.06, 2.98], [3.03, 4.33, 4.97], [0.56, 4.58, 10.42], [5.4, 5.43, 0.53], [8.47, 2.52, 6.21], [4.12, 1.65, 8.89], [7.97, 8.18, 0.76], [5.92, 5.8, 8.76], [2.1, 2.97, 7.92], [6.42, 3.17, 9.42], [0.27, 3.87, 4.74], [7.36, 9.84, 5.8], [10.41, 7.45, 0.95], [8.26, 4.02, 3.84], [7.56, 8.31, 9.09], [2.94, 8.35, 2.67], [1.13, 8.7, 7.24], [4.98, 1.61, 0.68], [2.54, 6.81, 0.29], [5.37, 9.47, 1.28], [2.66, 0.19, 6.78], [7.51, 1.0, 0.24], [9.68, 5.25, 2.03], [7.37, 4.08, 1.39], [2.27, 10.39, 1.03], [10.54, 4.39, 7.19], [5.36, 5.62, 6.08], [4.81, 7.82, 10.32], [3.29, 6.8, 8.12], [5.99, 10.23, 9.62], [4.27, 6.09, 3.45], [4.86, 9.72, 7.29], [8.48, 5.67, 10.11], [1.14, 1.86, 2.44], [6.43, 1.05, 7.84], [2.01, 2.12, 5.19], [1.9, 10.38, 4.24], [5.14, 3.0, 6.68], [1.53, 5.52, 2.88], [7.08, 6.5, 3.08], [0.7, 7.74, 4.44], [5.5, 9.25, 4.04], [5.29, 0.76, 5.23], [9.27, 6.28, 5.48], [3.49, 4.15, 9.84], [10.23, 6.69, 8.45], [8.99, 2.93, 9.1], [2.74, 9.44, 9.46], [2.17, 1.87, 10.42], [7.68, 4.89, 7.17], [7.19, 0.41, 3.46]], "Si": [[2.97, 2.77, 9.26], [8.69, 3.94, 2.32], [6.33, 10.46, 4.67], [6.41, 6.0, 7.2], [10.45, 1.29, 2.05], [1.72, 0.59, 5.51]], "Sn": [[9.12, 1.11, 9.83], [2.63, 6.84, 4.2], [6.83, 9.71, 7.82], [8.73, 7.09, 2.26], [3.16, 8.64, 7.48], [0.91, 5.89, 1.04], [4.09, 6.03, 9.76], [0.09, 7.08, 6.47], [1.58, 4.0, 6.36], [9.17, 4.24, 5.55], [10.67, 9.52, 4.27], [3.07, 1.51, 1.49], [3.44, 8.68, 0.73], [7.07, 2.94, 7.5], [1.31, 10.69, 10.09], [5.99, 0.45, 1.94], [5.7, 5.15, 2.5], [1.84, 3.55, 3.48], [10.41, 10.05, 7.6], [9.92, 4.7, 9.06], [9.26, 7.72, 9.96], [4.52, 1.03, 7.0]]}}, "density": {"method": "The volume that VASP's r²SCAN+rVV10 gave after the learned potential's quench.", "known_error": "It was 4% from the measured density (root mean square) in 45 oxide glasses and dense films.", "g_per_cm3": 5.61}, "thermal_conductivity": {"method": "Calculated by the harmonic theory of Allen and Feldman, in r²SCAN+rVV10 without spin, by our plane-wave PAW DFT code. That relaxed the cell's atoms again at its volume, to 0.003 eV/Å, and found its force constants by perturbation theory, at 500 eV and Γ. They were interpolated to 4×4×4 wavevectors, with the long-ranged forces of the Born charges. A mode's diffusivity sums its couplings to the others by the heat flux, and we gave that sum's delta function a Gaussian's standard deviation of 1.2 meV, which is four spacings of the lower half of the modes. The modes have Bose–Einstein statistics, and the structure is frozen at every temperature. Anharmonicity, the long free paths of sound waves, any electrons' heat and a film's interfaces are left out.", "known_error": "It usually reads low, and it failed its check on films. For about 55 bulk oxide glasses at room temperature, it gave a median 0.8 of the measured value, and 0.65 to 1.1 for eight in ten. About a quarter of those were measured as diffusivities, which we multiplied by our own heat capacities. For 19 oxide and nitride films the median was 0.8 too, but that range was 0.5 to 1.6, and it predicted the changes between one laboratory's films no better than assuming none. In–Zn and In–Ga–Zn oxides read 0.45 to 0.75, and no oxide of Hf or Zr could be checked. Other temperatures are nearly unchecked, and the cold values can be much lower still, as Si₃N₄'s was at 100 K.", "at_300_k_w_per_m_k": 0.71, "along_x_y_and_z_at_300_k_w_per_m_k": [0.701, 0.685, 0.745], "by_temperature_w_per_m_k": {"100 K": 0.398, "150 K": 0.525, "200 K": 0.61, "250 K": 0.669, "300 K": 0.71, "400 K": 0.762, "500 K": 0.792, "600 K": 0.809}}, "dielectric_response": {"method": "Perturbation theory in r²SCAN+rVV10 by our DFT code, on a shifted 2×2×2 mesh, with the ions' part from the harmonic modes at Γ. One soft mode can dominate that part in a cell.", "known_error": "These weren't themselves checked against measurements. In 356 oxide cells both constants were a median 2% above those of a method in VASP, whose static constant erred by about 25% against measured oxides. That one was 1.6 to 1.8 times too high for five of nine films with much La or Zr, and only 0.4 to 0.6 of the four highest measured constants, those of Nb₂O₅, SrTa₂O₆, LaLuO₃ and a bismuth borate.", "electronic_dielectric_constant": 3.78, "static_dielectric_constant": 13.0, "mean_born_charges_e": {"Ga": 3.09, "O": -1.96, "Si": 3.45, "Sn": 4.02}}, "run_times": ["r²SCAN+rVV10 relaxation, perturbation theory with a field and Allen–Feldman sums in our DFT code (99 atoms): 761 s on 16 vCPUs (AMD EPYC)."]}